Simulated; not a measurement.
{"subject": "Diffusion of one Mn adatom on Au(111)", "series": ["Adatoms on Au(111), in which the adatom changes", "Mn adatoms on metals' close-packed faces, in which the substrate's metal changes"], "substrate": "The cell has Au₆₄ and one adatom, in 11.60 × 11.60 Å at 60°, and is 22.6 Å high. It was cut from the fcc crystal (a = 4.101 Å in r²SCAN+rVV10), with close-packed rows along x, and its lowest 32 atoms are held. The clean slab was relaxed in each semilocal method, also from one random shake, which found nothing lower by over 0.02 eV. No other reconstruction was tried, whatever the real face does.", "method": {"r²SCAN+rVV10": "Plane-wave PAW in the DFT code, with a cutoff of 510 eV (the middle of a smooth one), 3 × 3 k-points centred on Γ, Gaussian smearing of 0.15 eV extrapolated to zero, and a dipole correction. Spin is collinear, with a free moment. Each site and saddle is converged to 0.03 eV/Å on DFT's own forces, and each saddle's DFT curvature along its path is negative or nearly zero, unless a doubt says otherwise. Forces had an SCF tolerance of 1e-6 eV an atom, which is looser than the default. Each energy had the default, and the program's search for lower electronic states.", "PBEsol": "Converged in the same way at its own lattice constant (-0.4%), with a cutoff of 420 eV. Its points began at r²SCAN+rVV10's, and it had no search of its own for other sites or paths.", "RPBE": "Converged in the same way at its own lattice constant (+2.4%), with a cutoff of 420 eV. Its points began at r²SCAN+rVV10's, and it had no search of its own for other sites or paths.", "search": "The learned potential PET-OMat-S v1.0.0, corrected to this case's 22 r²SCAN+rVV10 points, proposed the structures. From 6 unlike places it found 2 sites and traced 1 path between sites, and 4 exchanges with one surface atom, of which DFT followed the lowest if it came within about 0.6 eV of the hops. Every energy here is DFT's, but which sites a saddle joins, and the stability of each point in other directions, rest on that corrected potential.", "left_out": "The energies have no zero-point or thermal part, and no spin–orbit coupling. The cell is neutral, and the surface has no defects but those named."}, "known_errors": ["Against 87 measured barriers on flat faces, mostly of metals, r²SCAN+rVV10's median error is 26% (0.08 eV), more often too high than too low, which misses our mark of 20%. Between cases that share an adatom or a substrate and differ by over 0.1 eV, it has the right order in 169 of 186 pairs, with a mean error of 47% of the mean difference. The measurements have errors too, and those of different laboratories sometimes differ severalfold. On the 67 that all three have, the median errors are 25% in r²SCAN+rVV10, 26% in PBEsol and 19% in RPBE.", "Against 26 measured adsorption energies of metal atoms, nearly all on metals, r²SCAN+rVV10's median error is 26% (0.53 eV; always guessing the measured median gives 15%), and it binds too strongly in 21. That misses our mark of 10%.", "A harder search from other starts, begun on another potential, was made for 24 random cases of this sort. It changed none of 31 barriers by over 0.03 eV, and 2 more had a value in only one of the searches. Rearranged structures are only met by chance, and it met one over 0.1 eV below the usual search's lowest in 1 of those cases. In one its lowest site was 1.6 eV (20%) higher.", "In 15 random cases on flat metals, two more layers with a finer k-mesh and more vacuum changed barriers by a mean of 0.01 eV (2% of their mean size) and at most 0.03 eV, and adsorption energies by a mean of 0.04 eV (1% or less of their mean size) and at most 0.14 eV. In 1 case the larger cell gave no barrier. In one more the two cells' lowest sites were unlike structures, 2.8 eV apart.", "In 11 random cases on flat metals, a wider cell changed barriers by a mean of 0.01 eV (3% of their mean size) and at most 0.07 eV, and adsorption energies by a mean of 0.04 eV (1% of their mean size) and at most 0.11 eV. In one more the two cells' lowest sites were unlike structures, 1.1 eV apart."], "meanings": "An adsorption energy is from the clean slab and the free atom, and is negative where the atom binds. A barrier for hopping is the highest saddle on the lowest route that was found from the adatom's lowest site to a copy of it, less that site's energy. A structure counts as rearranged, and not as a site, if an atom of the slab has left its place, or if the adatom lies over 2 Å below where it would touch the slab from above (by covalent radii). In an exchange the adatom takes a surface atom's place, and that atom becomes the adatom. Its barrier also counts from the lowest site.", "energies_eV": {"barrier for hopping, in the easiest direction": {"r²SCAN+rVV10": 0.068, "PBEsol": 0.079, "RPBE": 0.052}, "barrier for exchange with a surface atom": {"r²SCAN+rVV10": 0.617, "PBEsol": 0.739, "RPBE": 0.302}, "adsorption energy": {"r²SCAN+rVV10": -2.815, "PBEsol": -3.041, "RPBE": -2.164}}, "agreement_between_methods": ["The barrier for hopping spans 0.027 eV among these 3 methods, or 41% of their mean size.", "The adsorption energy spans 0.877 eV among these 3 methods, or 33% of their mean size.", "Of the easiest hop and exchange, the easiest hop is lower in r²SCAN+rVV10, PBEsol and RPBE.", "They agree on the sign of each energy that more than one of them gives."], "rates_per_second": {"about": "At 25, 100, 250 and 400 °C, for crossing one copy of that saddle from the site that its barrier counts from, by transition-state theory with no tunnelling or recrossing. Every method takes r²SCAN+rVV10's prefactors, which treat the adatom alone, on a held slab, as a quantum harmonic oscillator. The prefactors haven't been checked against measurements, and an error of 0.1 eV in a barrier changes a rate 49-fold at 25 °C and 5.6-fold at 400 °C.", "hopping, in the easiest direction": {"prefactor": "2.4e12, 2.4e12, 2.4e12, 2.4e12 (from vibrations of 3.3, 3.3 and 5.6 THz at the site, and 4.6 and 5.6 THz across the saddle)", "note": "The barrier is under 3 kT from 25 °C in r²SCAN+rVV10 and RPBE, and from 100 °C in PBEsol. The motion is then no longer by separate hops, and the rate is only a scale.", "r²SCAN+rVV10": "1.7e11, 2.9e11, 5.3e11, 7.4e11", "PBEsol": "1.1e11, 2.0e11, 4.1e11, 6.1e11", "RPBE": "3.2e11, 4.7e11, 7.5e11, 9.7e11", "fastest_over_slowest": "2.9, 2.3, 1.8, 1.6"}, "exchange with a surface atom": {"prefactor": "2.4e12, 2.4e12, 2.4e12, 2.4e12 (assumed to be that for hopping in the easiest direction, so these rates may be tenfold off or more)", "r²SCAN+rVV10": "8.9e1, 1.1e4, 2.7e6, 5.7e7", "PBEsol": "7.7e-1, 2.5e2, 1.8e5, 7.0e6", "RPBE": "1.9e7, 2.0e8, 2.9e9, 1.3e10", "fastest_over_slowest": "2.4e7, 8.0e5, 1.6e4, 1.9e3"}}, "routes_in_r²SCAN+rVV10": {"barrier for hopping, in the easiest direction": "Routes of this height span the whole plane. On the corrected potential one of them has 2 moves, of 1.7 and 1.7 Å, and advances by (-1.4, -2.5) Å.", "barrier for exchange with a surface atom": "On the corrected potential the Au atom that is pushed out ends 3.1 Å from where the adatom was."}, "sites_and_saddles_in_r²SCAN+rVV10": {"lowest site": {"place": "an fcc hollow (above no atom of the second layer)", "nearest_neighbours_A": "3 Au at 2.58", "height_over_the_clean_slab's_outermost_atom_A": 1.89, "most_displaced_atom_of_the_slab": "Au, by 0.10 Å", "adatom's_Bader_charge_e": 0.85, "adatom's_Hirshfeld_moment_muB": 4.84, "cell's_moment_muB": 4.67, "change_in_the_work_function_eV": -0.71, "atoms_around_the_adatom_A": "Mn 0.00 0.00 0.00; Au 0.00 1.77 -1.87; Au -1.53 -0.89 -1.87; Au 1.54 -0.89 -1.87; Au -2.90 1.67 -1.88; Au 2.90 1.67 -1.88; Au 0.00 -3.35 -1.88"}, "saddle of the hop": {"energy_over_the_lowest_site_eV": 0.068, "place": "a bridge", "nearest_neighbours_A": "2 Au at 2.52, 1 Au at 2.93, 1 Au at 2.94", "height_over_the_clean_slab's_outermost_atom_A": 1.84, "most_displaced_atom_of_the_slab": "Au, by 0.23 Å", "adatom's_Bader_charge_e": 0.87, "adatom's_Hirshfeld_moment_muB": 4.83, "cell's_moment_muB": 4.7, "change_in_the_work_function_eV": -0.69, "adatom's_rough_share_of_the_motion_along_the_path": 0.94, "atoms_around_the_adatom_A": "Mn 0.00 0.00 0.00; Au -1.67 0.00 -1.89; Au 1.67 0.00 -1.88; Au 0.00 2.39 -1.70; Au 0.00 -2.39 -1.70; Au 0.00 -0.83 -4.20; Au -2.93 2.55 -1.84; Au 2.93 2.55 -1.84; Au 2.93 -2.55 -1.84; Au -2.93 -2.55 -1.84"}, "saddle of the exchange": {"energy_over_the_lowest_site_eV": 0.617, "nearest_neighbours_A": "1 Au at 2.44, 1 Au at 2.54, 1 Au at 2.55", "height_over_the_clean_slab's_outermost_atom_A": 1.6, "most_displaced_atom_of_the_slab": "Au, by 1.83 Å, with its neighbours 1 Mn at 2.44, 1 Au at 2.67, 1 Au at 2.68 Å", "adatom's_Bader_charge_e": 0.96, "adatom's_Hirshfeld_moment_muB": 4.65, "cell's_moment_muB": 4.82, "change_in_the_work_function_eV": -0.4, "adatom's_rough_share_of_the_motion_along_the_path": 0.32, "atoms_around_the_adatom_A": "Mn 0.00 0.00 0.00; Au -2.11 -1.23 -0.11; Au 0.29 1.92 -1.64; Au 1.81 -0.72 -1.64; Au -2.57 1.69 -1.54; Au 0.18 -3.07 -1.54; Au 3.18 1.83 -1.62"}, "end of the exchange": {"nearest_neighbours_A": "1 Au at 2.56, 2 Au at 2.79, 2 Au at 2.80, 1 Au at 2.84, 2 Au at 2.88, 2 Au at 3.05", "height_over_the_clean_slab's_outermost_atom_A": -0.09, "most_displaced_atom_of_the_slab": "Au, by 2.43 Å, with its neighbours 1 Mn at 2.56, 2 Au at 2.71 Å", "place": "in the place of the atom that it pushed out", "adatom's_Bader_charge_e": 1.1, "adatom's_Hirshfeld_moment_muB": 4.33, "cell's_moment_muB": 4.53, "change_in_the_work_function_eV": -0.21, "atoms_around_the_adatom_A": "Mn 0.00 0.00 0.00; Au -1.34 -0.77 2.04; Au -0.09 1.61 -2.28; Au 1.35 -0.88 -2.28; Au 1.36 2.44 0.09; Au 2.80 -0.04 0.09; Au -1.51 -0.87 -2.25; Au -1.52 2.45 0.10; Au 1.36 -2.54 0.10; Au -1.53 -2.64 0.08; Au -3.05 -0.01 0.08; Au 2.81 1.62 -2.30; Au -2.98 1.62 -2.29; Au -0.09 -3.39 -2.29"}, "other site 1": {"energy_over_the_lowest_site_eV": 0.002, "place": "an hcp hollow (above an atom of the second layer)", "nearest_neighbours_A": "2 Au at 2.57, 1 Au at 2.58", "height_over_the_clean_slab's_outermost_atom_A": 1.88, "most_displaced_atom_of_the_slab": "Au, by 0.11 Å", "adatom's_Bader_charge_e": 0.86, "adatom's_Hirshfeld_moment_muB": 4.83, "cell's_moment_muB": 4.67, "change_in_the_work_function_eV": -0.71, "atoms_around_the_adatom_A": "Mn 0.00 0.00 0.00; Au -1.54 0.89 -1.86; Au 0.01 -1.78 -1.86; Au 1.55 0.89 -1.85; Au -2.89 -1.67 -1.86; Au 0.00 3.34 -1.86; Au 2.90 -1.67 -1.86"}}, "clean_surface": {"work_function_eV": {"r²SCAN+rVV10": 5.18, "PBEsol": 5.23, "RPBE": 4.95}, "top_layer's_d_band_centre_from_the_Fermi_level_eV": {"r²SCAN+rVV10": {"Au": -3.71}}}, "free_atom": {"moment_muB": {"r²SCAN+rVV10": 5.0, "PBEsol": 5.0, "RPBE": 5.0}}, "run_times": ["r²SCAN+rVV10 relaxation of a bulk metal in the DFT code (1 atoms): 8 s on 8 vCPUs (AMD EPYC).", "r²SCAN+rVV10 relaxation of a clean slab (64 atoms): 400 s on 16 vCPUs (AMD EPYC).", "search for sites and paths on the learned potential PET-OMat-S v1.0.0 (65 atoms): 101 s on 8 vCPUs (AMD EPYC).", "r²SCAN+rVV10 single points that steer the search in the DFT code, 7 runs (65 atoms): 89 to 598 s each on 16 vCPUs (AMD EPYC, AMD EPYC 9755, Intel Xeon, Intel Xeon 6975P-C).", "search for sites and paths on the learned potential PET-OMat-S v1.0.0, corrected to the DFT points so far, 7 runs (65 atoms): 91 to 206 s each on 8 vCPUs (AMD EPYC, Intel Xeon).", "r²SCAN+rVV10 points that settle a minimum, and its search for lower states, in the DFT code, 3 runs (65 atoms): 293 to 424 s each on 16 vCPUs (AMD EPYC).", "r²SCAN+rVV10 points that settle a saddle, and its search for lower states, in the DFT code, 3 runs (65 atoms): 408 to 1,356 s each on 16 vCPUs (AMD EPYC, Intel Xeon).", "r²SCAN+rVV10 single point of a clean slab, with the search for lower states, in the DFT code (64 atoms): 573 s on 16 vCPUs (AMD EPYC).", "r²SCAN+rVV10 states of a free atom in the DFT code (1 atoms): 39 s on 8 vCPUs (AMD EPYC).", "r²SCAN+rVV10 single points for the adatom's vibrations in the DFT code, 2 runs (65 atoms): 975 to 1,023 s each on 16 vCPUs (AMD EPYC 9755).", "PBEsol relaxation of a bulk metal in the DFT code (1 atoms): 7 s on 8 vCPUs (AMD EPYC).", "PBEsol relaxation of a clean slab, 2 runs (64 atoms): 18 to 185 s each on 16 vCPUs (AMD EPYC).", "PBEsol single point of a clean slab, with the search for lower states, in the DFT code (64 atoms): 193 s on 16 vCPUs (AMD EPYC).", "PBEsol states of a free atom in the DFT code (1 atoms): 10 s on 8 vCPUs (AMD EPYC).", "PBEsol points that settle a minimum, and its search for lower states, in the DFT code, 2 runs (65 atoms): 209 to 273 s each on 16 vCPUs (AMD EPYC).", "PBEsol points that settle a saddle, and its search for lower states, in the DFT code, 2 runs (65 atoms): 312 to 555 s each on 16 vCPUs (AMD EPYC, Intel Xeon).", "RPBE relaxation of a bulk metal in the DFT code (1 atoms): 7 s on 8 vCPUs (AMD EPYC).", "RPBE relaxation of a clean slab, 2 runs (64 atoms): 19 to 195 s each on 16 vCPUs (AMD EPYC).", "RPBE single point of a clean slab, with the search for lower states, in the DFT code (64 atoms): 187 s on 16 vCPUs (AMD EPYC).", "RPBE states of a free atom in the DFT code (1 atoms): 13 s on 8 vCPUs (AMD EPYC).", "RPBE points that settle a minimum, and its search for lower states, in the DFT code, 2 runs (65 atoms): 244 to 792 s each on 16 vCPUs (AMD EPYC, Intel Xeon).", "RPBE points that settle a saddle, and its search for lower states, in the DFT code, 2 runs (65 atoms): 347 to 440 s each on 16 vCPUs (AMD EPYC, Intel Xeon).", "r²SCAN+rVV10 points that settle a minimum, and its search for lower states, in the DFT code (65 atoms): 29 s on one H100.", "PBEsol points that settle a saddle, and its search for lower states, in the DFT code (65 atoms): 33 s on one H100.", "RPBE points that settle a saddle, and its search for lower states, in the DFT code (65 atoms): 29 s on one H100."]}